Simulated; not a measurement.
{"formula": "MgIn2GaSn2", "space_group": "Ibam", "property": "Mössbauer parameters", "of": {"nucleus": "119Sn"}, "method": {"name": "r²SCAN", "program": "dft", "known_error": "In our tests its isomer shifts missed 27 measured ones by 0.12 mm/s on average, and its splittings were typically a quarter off, and too large for tin(II)."}, "notes": ["The parameters are for atoms at rest. Velocities are for the γ ray of 23.87 keV. The splitting has the sign of eQVzz, for the excited level's tabulated quadrupole moment Q of −132 mb (Stone, IAEA, INDC(NDS)-0833, 2021).", "The isomer shift is against CaSnO₃ or SnO₂, from the density at the nucleus by a straight line that is fitted to the measured shifts of 27 sites. How well it ranks similar crystals hasn't been tested.", "Spin–orbit coupling is left out, which can move the gradients at and beside In and Sn. In our tests it moved some heavy elements' by next to nothing, and Bi's in Bi₂Se₃ by over half.", "The remaining notes are on the crystal's structure and ground state.", "r²SCAN puts grey tin, the reference for Sn, about 0.1 eV per atom too far below white tin, the metal (against the real difference in Mehl et al., arXiv:2010.07168). So a metal's formation energy can be about 0.1 eV too high for each Sn atom, as our fit to measured intermetallics also finds, with a wide scatter. That changes its energy above the hull only where elemental Sn is a competing phase."], "structure": {"cell": {"a": 6.391, "b": 14.441, "c": 6.588}, "sites": [["Mg", "4a", 0, 0, 0.25], ["In", "8j", 0.237, 0.1653, 0], ["Ga", "4b", 0.5, 0, 0.25], ["Sn", "8j", 0.2306, 0.3718, 0]], "relaxed_in": "r²SCAN", "starting_structure": "a calculated one from the Alexandria database"}, "values": {"sites": {"Sn": {"isomer_shift_mm_per_s": 2.25, "quadrupole_splitting_mm_per_s": 0.58, "Vzz_1e21_V_per_m2": -6.97, "asymmetry": 0.24, "Vzz_axis": "at 68° to its shortest bond (to Ga)"}}}, "ground_state": {"method": "r²SCAN", "program": "dft", "energy_above_hull_meV_per_atom": 81, "magnetic_order": "none"}, "notes_on_the_results": {"notes": ["By Löwdin's projections, Sn's valence shell holds 1.43 s and 2.86 p electrons, of which the p orbital along the axis of Vzz holds 1.06 electrons, and the two across it 0.90 each on average. These counts move charge from anions to cations, so they compare only between sites with like neighbours, and to about 0.03 electron. In our tests an imbalance of under 0.2 electron followed the gradient poorly. In a few test crystals an s electron was worth about +3.6 mm/s of shift, and a p electron −0.4."]}, "run_times": {"this_property": ["r²SCAN single point with electric field gradients, 2 runs (12 atoms): 8 s (600 k-points) and 12 s (288 k-points) on 16 vCPUs.", "r²SCAN single point (12 atoms, 288 k-points): 7 s on 16 vCPUs (AMD EPYC).", "Together these used 7.2 vCPU-minutes."]}}